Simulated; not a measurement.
{"material": "amorphous SiO₂/largely crystalline HfO₂ with an oxide layer of 75% Pa and 25% B", "family": "dipole layers between amorphous silica and largely crystalline hafnia", "design": {"dopant": "B", "codopant": "Pa", "share": 75}, "added_cations_1e14_per_cm2": {"B": 1.81, "Pa": 5.44}, "method": "Learned potentials made this structure. NEP89 quenched the two films, and PET-MAD relaxed them, and then, with every mass set to 25 u, melted the middle of the stack at 5000 K, held it at 3200 K for 4.5 ps, cooled it to 1400 K in 9 ps and then to 100 K, and relaxed it. r²SCAN at 500 eV (PAW, Γ point, dipole correction) then relaxed it for up to 12 steps, towards 0.12 eV/Å. Atoms tagged 0 stayed where the potentials put them, and those tagged 2 moved as one body. The undoped stacks' and crystalline oxides' values were calculated beforehand in the DFT code, with the same PAW files. A threshold shift is the vacuum step of a blank, which is the same stack with a layer of HfO₂, less this stack's.", "check_against_measurements": "This method missed its check: for six elements, differences between mean shifts were 0.32 V off, where 0.25 was allowed and predicting no change gives 0.44. That supports a large change's direction, and not its size. The other quantities are unchecked. No measured shift was compared for B. No measured shift was compared for Pa.", "limits": "There is no silicon channel, gate metal or fixed charge, and the layer was put at the interface by hand. The potentials have no explicit long-range electrostatics. PET-MAD's energies favour large dipoles more than r²SCAN's do, so it probably exaggerates differences between layers. The slab's free faces can set its gap. The melt's height is fixed by an assumed volume for each oxide, which the added thickness mostly repeats.", "note": "This is one small glass. Its step scatters from glass to glass by 0.6 to 1.2 V, depending on the layer, so only the mean of many is a prediction. A state's shares are as the DFT code divides it among the atoms, and another division would give other shares.", "zero_of_the_shifts": "The blank only adds HfO₂ to HfO₂, which should shift nothing, yet its vacuum step lies 0.26 ± 0.05 V from that of the stack with no layer, for an unknown cause. So the zero of these shifts is unsure by about that much, and those from the blank were mostly more negative than the measured ones. This layer's mean shift is negative from the blank and positive from the stack with no layer, so the calculation doesn't show which way it moves a threshold.", "threshold_shift_of_all_cells_V": {"mean": -0.244, "standard_error": 0.064, "cells": 126, "mean_from_the_stack_with_no_layer": 0.022}, "r2SCAN": {"vacuum_step_hafnia_less_silica_eV": -1.685, "slab_gap_eV": 2.742, "highest_filled_state_shares": {"O": 0.89, "Si": 0.01, "Hf": 0.01, "Pa": 0.07, "B": 0.02}, "lowest_empty_state_shares": {"O": 0.1, "Si": 0.0, "Hf": 0.0, "Pa": 0.9, "B": 0.0}, "threshold_shift_V": 0.394, "largest_force_left_eV_per_angstrom": 0.572, "dopants": {"B": {"effective_coordination_number": 2.95, "oxygen_bond_angstrom": 1.38, "share_of_its_oxygens_on_Si": 0.17, "share_of_its_oxygens_on_Hf": 0.5}, "Pa": {"effective_coordination_number": 5.72, "oxygen_bond_angstrom": 2.197, "share_of_its_oxygens_on_Si": 0.24, "share_of_its_oxygens_on_Hf": 0.62}}, "Si_O_Si_bridges": 43, "oxygens_on_one_Si": 10, "O_O_bonds": 0}, "structure_from_the_learned_potentials": {"cell_angstrom": [10.5, 10.5, 30.0], "elements": "O Si O Si O O O Si Si Si Si O O O O O O O Si O O O O O O O O Si Si O O O Si Si Si Si O O O O O Si O Si Si O O Si O O O Si Si Si O O Si O O O O O O O O O O Si Si O O Si O O O Hf Hf O O O O Hf Hf O O Hf O O O Hf Hf O Hf O O O O O O Hf Hf Hf O Hf Hf O O O O O O O O O Hf Hf Hf O O O O Hf Hf O O O Hf O O Hf O Hf Hf O Hf O O O O Hf O O O O O O O O Pa B Pa O O O O O Pa O O Pa O B Pa O O O O Pa O O", "tags": "00011100100010000111001100100010110000110000111000011111110011111011111012211122112222122111112111222211121111111112222122222211112121212212222211111111111111111111111111", "positions_angstrom": [[5.39, 8.342, 6.086], [2.246, 3.444, 6.169], [2.34, 6.485, 8.153], [1.763, 8.703, 11.869], [9.079, 5.289, 10.963], [5.079, 6.818, 12.733], [1.194, 2.421, 5.452], [0.856, 8.887, 6.668], [7.762, 4.51, 10.363], [4.861, 2.137, 6.784], [2.404, 6.354, 6.524], [0.125, 1.775, 7.777], [9.089, 10.085, 10.934], [1.341, 10.381, 6.23], [5.27, 7.155, 8.401], [6.27, 3.005, 6.796], [5.158, 4.375, 8.644], [3.161, 3.624, 10.103], [1.269, 1.318, 11.592], [9.889, 4.621, 15.832], [3.773, 2.955, 5.877], [7.704, 4.504, 8.68], [7.525, 1.201, 12.388], [7.55, 4.733, 16.883], [3.962, 6.274, 6.156], [1.108, 8.76, 8.265], [2.339, 8.051, 10.468], [6.443, 4.4, 7.649], [5.823, 9.786, 6.699], [7.312, 9.922, 6.11], [6.935, 0.533, 9.98], [1.628, 7.661, 5.929], [8.756, 5.688, 16.152], [5.388, 5.243, 12.516], [0.986, 2.712, 8.757], [5.941, 8.342, 9.257], [6.418, 5.698, 6.656], [5.719, 9.681, 8.328], [1.902, 10.33, 11.814], [0.203, 8.27, 11.95], [4.353, 1.982, 8.335], [0.433, 1.247, 6.273], [5.031, 0.62, 6.226], [8.786, 10.09, 6.663], [8.978, 0.397, 12.369], [5.269, 8.471, 10.716], [2.485, 8.073, 13.192], [1.553, 7.498, 9.167], [9.752, 8.802, 6.4], [9.444, 0.815, 5.811], [1.853, 4.984, 5.834], [2.633, 3.914, 11.617], [0.127, 5.172, 10.401], [5.724, 8.221, 12.262], [10.289, 1.376, 12.291], [2.178, 2.504, 12.26], [6.906, 1.782, 10.985], [7.974, 2.945, 10.649], [0.121, 3.906, 9.404], [8.699, 10.322, 8.278], [7.546, 8.389, 9.524], [2.098, 4.072, 17.182], [0.285, 8.547, 15.012], [0.311, 6.585, 9.656], [1.294, 1.675, 9.991], [2.088, 3.343, 7.768], [1.335, 4.913, 11.475], [8.098, 9.932, 9.693], [4.546, 3.104, 9.487], [6.477, 5.056, 11.265], [5.439, 2.477, 10.726], [5.295, 6.881, 6.799], [3.653, 0.375, 20.513], [7.721, 0.592, 24.544], [7.393, 9.342, 22.731], [4.957, 6.0, 20.151], [7.234, 4.102, 18.997], [3.132, 5.461, 20.137], [10.162, 0.596, 24.493], [4.865, 9.348, 22.535], [8.845, 8.018, 20.081], [1.853, 4.312, 19.26], [1.031, 4.092, 23.02], [2.47, 4.09, 24.546], [4.912, 7.596, 24.493], [8.867, 5.842, 24.12], [8.952, 0.563, 19.973], [7.721, 4.092, 24.548], [2.144, 2.342, 22.732], [9.892, 2.422, 20.377], [7.746, 7.794, 18.329], [7.968, 6.368, 14.891], [1.906, 7.063, 14.776], [6.146, 0.608, 20.906], [2.471, 0.591, 24.546], [6.149, 7.432, 17.052], [0.665, 7.579, 20.939], [4.12, 3.677, 16.037], [7.393, 2.343, 22.732], [3.616, 5.841, 24.121], [3.617, 9.34, 24.12], [6.281, 4.093, 23.021], [3.293, 2.628, 19.304], [9.623, 6.046, 20.43], [10.291, 9.333, 20.443], [2.143, 9.342, 22.731], [6.538, 9.48, 18.814], [5.962, 7.642, 20.944], [4.224, 7.851, 19.123], [0.851, 3.876, 20.957], [4.072, 6.82, 15.715], [8.7, 4.06, 20.562], [9.591, 0.92, 16.519], [6.116, 2.304, 18.821], [4.899, 2.174, 20.447], [1.03, 0.592, 23.02], [8.867, 2.342, 24.121], [10.162, 4.097, 24.49], [10.116, 2.349, 22.536], [8.696, 2.722, 18.4], [7.722, 7.592, 24.545], [1.031, 7.592, 23.018], [8.866, 9.342, 24.12], [2.471, 7.59, 24.544], [10.115, 9.351, 22.534], [10.115, 5.85, 22.534], [5.088, 9.387, 20.3], [8.895, 9.376, 17.706], [0.997, 9.644, 18.804], [4.204, 8.354, 17.147], [2.143, 5.84, 22.731], [2.2, 0.838, 19.176], [6.281, 7.592, 23.02], [0.883, 0.686, 20.877], [6.28, 0.591, 23.019], [7.714, 6.029, 19.397], [7.394, 5.841, 22.734], [10.162, 7.597, 24.49], [0.251, 5.476, 18.972], [3.616, 2.341, 24.122], [4.866, 2.347, 22.537], [4.911, 4.096, 24.492], [4.912, 0.593, 24.492], [4.865, 5.85, 22.536], [5.876, 4.093, 20.766], [2.359, 5.082, 15.063], [0.748, 2.378, 18.844], [2.206, 8.239, 16.605], [7.733, 0.758, 18.147], [4.744, 10.117, 14.25], [0.406, 9.664, 16.688], [9.002, 9.863, 13.595], [9.125, 6.9, 17.137], [4.405, 0.958, 14.284], [1.964, 0.925, 16.999], [5.166, 9.458, 13.154], [9.224, 7.668, 13.341], [6.36, 1.118, 16.476], [5.426, 5.132, 18.352], [4.314, 1.303, 16.374], [3.918, 4.585, 12.313], [2.855, 4.311, 16.035], [0.288, 2.78, 16.412], [5.903, 4.711, 13.967], [4.027, 10.364, 17.999], [7.321, 8.039, 12.399], [0.213, 6.361, 13.88], [5.686, 5.51, 15.945], [1.131, 2.22, 14.862], [4.64, 9.576, 15.536]]}, "structure_after_r2SCAN": {"cell_angstrom": [10.5, 10.5, 30.0], "elements": "O Si O Si O O O Si Si Si Si O O O O O O O Si O O O O O O O O Si Si O O O Si Si Si Si O O O O O Si O Si Si O O Si O O O Si Si Si O O Si O O O O O O O O O O Si Si O O Si O O O Hf Hf O O O O Hf Hf O O Hf O O O Hf Hf O Hf O O O O O O Hf Hf Hf O Hf Hf O O O O O O O O O Hf Hf Hf O O O O Hf Hf O O O Hf O O Hf O Hf Hf O Hf O O O O Hf O O O O O O O O Pa B Pa O O O O O Pa O O Pa O B Pa O O O O Pa O O", "tags": "00011100100010000111001100100010110000110000111000011111110011111011111012211122112222122111112111222211121111111112222122222211112121212212222211111111111111111111111111", "positions_angstrom": [[5.39, 8.342, 6.086], [2.246, 3.444, 6.169], [2.34, 6.485, 8.153], [1.904, 8.771, 11.794], [9.109, 5.26, 10.968], [5.254, 6.799, 12.823], [1.194, 2.421, 5.452], [0.856, 8.887, 6.668], [7.795, 4.499, 10.341], [4.861, 2.137, 6.784], [2.404, 6.354, 6.524], [0.125, 1.775, 7.777], [9.115, 10.117, 10.925], [1.341, 10.381, 6.23], [5.27, 7.155, 8.401], [6.27, 3.005, 6.796], [5.158, 4.375, 8.644], [3.167, 3.608, 10.106], [1.327, 1.352, 11.577], [10.066, 4.622, 15.737], [3.773, 2.955, 5.877], [7.704, 4.504, 8.68], [7.572, 1.26, 12.389], [7.737, 4.99, 16.732], [3.962, 6.274, 6.156], [1.108, 8.76, 8.265], [2.415, 8.085, 10.399], [6.443, 4.4, 7.649], [5.823, 9.786, 6.699], [7.312, 9.922, 6.11], [6.926, 0.51, 10.021], [1.628, 7.661, 5.929], [8.982, 5.792, 15.949], [5.473, 5.215, 12.49], [0.986, 2.712, 8.757], [5.941, 8.342, 9.257], [6.418, 5.698, 6.656], [5.719, 9.681, 8.328], [2.034, 10.401, 11.787], [0.342, 8.363, 11.92], [4.353, 1.982, 8.335], [0.433, 1.247, 6.273], [5.031, 0.62, 6.226], [8.786, 10.09, 6.663], [9.001, 0.437, 12.348], [5.291, 8.368, 10.725], [2.718, 8.15, 13.056], [1.553, 7.498, 9.167], [9.752, 8.802, 6.4], [9.444, 0.815, 5.811], [1.853, 4.984, 5.834], [2.67, 3.953, 11.611], [0.148, 5.169, 10.399], [5.894, 8.161, 12.217], [10.358, 1.364, 12.318], [2.175, 2.562, 12.288], [6.916, 1.791, 10.983], [7.996, 2.928, 10.606], [0.121, 3.906, 9.404], [8.699, 10.322, 8.278], [7.549, 8.4, 9.515], [2.204, 4.355, 16.942], [0.551, 8.833, 14.749], [0.318, 6.602, 9.69], [1.313, 1.689, 9.99], [2.088, 3.343, 7.768], [1.364, 4.941, 11.472], [8.103, 9.936, 9.692], [4.556, 3.102, 9.481], [6.5, 5.055, 11.207], [5.454, 2.486, 10.722], [5.295, 6.881, 6.799], [3.818, 0.599, 20.236], [7.868, 0.861, 24.286], [7.54, 9.611, 22.472], [5.126, 6.275, 19.912], [7.435, 4.37, 18.781], [3.304, 5.723, 19.882], [10.309, 0.866, 24.235], [5.011, 9.617, 22.276], [9.005, 8.328, 19.717], [2.02, 4.595, 19.018], [1.177, 4.361, 22.761], [2.617, 4.36, 24.287], [5.058, 7.866, 24.234], [9.014, 6.111, 23.861], [9.095, 0.819, 19.667], [7.868, 4.361, 24.29], [2.29, 2.611, 22.473], [10.053, 2.67, 20.099], [7.896, 8.049, 17.989], [8.118, 6.387, 14.688], [2.134, 7.208, 14.673], [6.296, 0.873, 20.65], [2.618, 0.86, 24.287], [6.293, 7.766, 16.745], [0.774, 7.859, 20.697], [4.36, 4.007, 15.982], [7.54, 2.612, 22.474], [3.762, 6.11, 23.862], [3.763, 9.61, 23.861], [6.427, 4.362, 22.762], [3.415, 2.849, 19.061], [9.792, 6.36, 20.171], [10.387, 9.633, 20.222], [2.29, 9.611, 22.473], [6.684, 9.762, 18.527], [6.162, 7.904, 20.687], [4.4, 8.128, 18.9], [1.027, 4.096, 20.682], [4.193, 7.008, 15.613], [8.882, 4.328, 20.299], [9.863, 1.228, 16.159], [6.339, 2.57, 18.64], [5.041, 2.437, 20.189], [1.177, 0.861, 22.762], [9.014, 2.612, 23.863], [10.309, 4.366, 24.231], [10.263, 2.618, 22.277], [8.85, 2.929, 18.147], [7.868, 7.861, 24.286], [1.178, 7.861, 22.759], [9.013, 9.611, 23.862], [2.618, 7.86, 24.285], [10.262, 9.62, 22.275], [10.261, 6.12, 22.276], [5.279, 9.644, 20.072], [8.944, 9.674, 17.322], [1.1, 9.812, 18.602], [4.33, 8.666, 16.942], [2.29, 6.11, 22.472], [2.374, 1.026, 18.904], [6.427, 7.861, 22.761], [1.036, 0.966, 20.604], [6.427, 0.86, 22.76], [7.921, 6.319, 19.112], [7.54, 6.11, 22.475], [10.309, 7.866, 24.232], [0.436, 5.791, 18.739], [3.763, 2.61, 23.863], [5.012, 2.617, 22.278], [5.058, 4.365, 24.234], [5.059, 0.863, 24.233], [5.011, 6.12, 22.277], [6.023, 4.371, 20.513], [2.588, 5.239, 14.789], [0.907, 2.64, 18.527], [2.31, 8.338, 16.497], [7.807, 1.058, 17.846], [4.926, 10.279, 13.968], [0.516, 9.692, 16.526], [8.989, 9.903, 13.574], [9.354, 7.15, 16.786], [4.741, 1.135, 13.844], [1.87, 0.951, 16.795], [5.482, 9.472, 13.05], [9.369, 7.781, 13.288], [6.31, 1.382, 16.289], [5.637, 5.452, 18.107], [4.281, 1.628, 15.859], [3.975, 4.629, 12.27], [3.019, 4.436, 15.775], [0.627, 2.854, 16.279], [6.033, 4.662, 13.904], [4.033, 10.645, 17.673], [7.489, 7.945, 12.266], [0.345, 6.524, 13.973], [5.847, 5.758, 15.766], [2.414, 2.649, 15.144], [4.506, 9.837, 15.229]]}, "run_times": ["melt and quench of 2 cells with the learned potential PET-MAD, 64 runs (170 atoms): 2,174 to 5,826 s each on 4 vCPUs (AMD EPYC, Intel Xeon).", "r²SCAN relaxation, 128 runs (170 atoms): 224 to 2,794 s each on 16 vCPUs (AMD EPYC, Intel Xeon).", "HSE06 single point, 4 runs (170 atoms): 547 to 1,471 s each on 16 vCPUs (AMD EPYC, Intel Xeon)."]}